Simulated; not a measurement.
{"formula": "La8GeSe4S3", "space_group": "R-3m", "property": "relaxed structure and formation energy", "method": {"name": "r²SCAN+rVV10", "program": "dft"}, "notes": ["A learned potential took the relaxation's first steps, and DFT finished it. No distortion of lower symmetry was looked for, except any that an order of spins or orbitals brings, so the crystal may be unstable against one.", "The hull is built from a list of measured and predicted phases of these elements, in the same method. Most of those were relaxed by a learned potential and then loosely by DFT, which in a few left the potential's cell as it was.", "The states at the Fermi level are averaged over about 0.1 eV.", "A label such as La1 counts that element's sites, in the structure's order.", "The formation energy is relative to double hcp La, diamond Ge, trigonal Se and orthorhombic S₈.", "Our list of phases has no other structure of this formula, so none was compared."], "structure": {"cell": {"a": 8.488, "c": 21.102}, "sites": [["La", "6c", 0, 0, 0.2559], ["La", "18h", 0.1655, 0.8345, 0.5879], ["Ge", "3a", 0, 0, 0], ["Se", "3b", 0, 0, 0.5], ["Se", "9d", 0.5, 0, 0.5], ["S", "9e", 0.5, 0, 0]], "relaxed_in": "r²SCAN+rVV10", "before_relaxation": {"source": "a calculated one from the Alexandria database", "space_group": "R-3m", "cell": {"a": 8.517, "c": 21.138}, "sites": [["La", "6c", 0, 0, 0.2557], ["La", "18h", 0.1652, 0.8348, 0.5877], ["Ge", "3a", 0, 0, 0], ["Se", "3b", 0, 0, 0.5], ["Se", "9d", 0.5, 0, 0.5], ["S", "9e", 0.5, 0, 0]]}}, "values": {"formation_energy_eV_per_atom": -2.215, "energy_above_hull_meV_per_atom": 9, "cohesive_energy_eV_per_atom": 5.84, "band_gap_eV": 0.0, "states_at_fermi_level_per_eV_per_atom": 0.47, "unenhanced_sommerfeld_coefficient_mJ_per_K2_per_mol_of_atoms": 1.11, "density_g_per_cm3": 6.04, "volume_Å3_per_atom": 27.43, "magnetic_order": "none", "dimensions_of_bonding": 3, "is_polar": false, "nearest_neighbours_Å": {"La–S": 2.94, "La–Ge": 2.97, "La–Se": 3.06}, "neighbours": {"La1": "3 S at 2.94 Å and 3 Se at 3.09 Å [LaS₃Se₃ octahedron]", "La2": "2 S at 2.95 Å, 1 Ge at 2.97 Å and 3 Se (1 at 3.06 and 2 at 3.08 Å)", "Ge": "6 La at 2.97 Å [octahedron]", "Se1": "6 La at 3.06 Å", "Se2": "6 La (4 at 3.08 and 2 at 3.09 Å)", "S": "6 La (2 at 2.94 and 4 at 2.95 Å)"}, "lowest_mixture_of_other_formulas": [{"formula": "LaS", "space_group": "Fm-3m", "share_of_atoms": 0.375, "formation_energy_eV_per_atom": -2.466, "structure_is_from": "the Materials Project"}, {"formula": "La6GeSe5", "space_group": "C2/m", "share_of_atoms": 0.375, "formation_energy_eV_per_atom": -2.113, "structure_is_from": "Alexandria"}, {"formula": "La4GeSe3", "space_group": "I4/mmm", "share_of_atoms": 0.25, "formation_energy_eV_per_atom": -2.027, "structure_is_from": "Alexandria"}], "energy_above_that_mixture_meV_per_atom": 9}, "notes_on_the_results": {"notes": ["Through its 3 Se and 3 S, La1 shares edges with 12 La, and corners with 6 La (La–S/Se–La 180°). Through its 3 Se and 2 S, La2 shares edges with 8 La, and corners with 9 La (La–S/Se–La 88 to 180°). That count leaves out Ge.", "No lower state came from starting with parallel or opposed spins."], "on_the_method": {"known_error": "On compounds with a large volume per atom in our tests, it missed measured formation enthalpies by 0.06 eV per atom and volumes by 1.7% on average. Its competing phases and elements may have used any of our builds. Put on one zero, their energies agreed within 0.13 meV per atom in nine of ten, but about one magnetic run in fifty ended in another state."}}, "run_times": {"relaxation_and_ground_state": ["The learned potential PET-MAD, first guess at the structure, which DFT may not use (16 atoms): 15 s on 4 vCPUs (AMD EPYC).", "r²SCAN+rVV10 single point, 3 runs (16 atoms): from 33 s (108 k-points, light settings) to 49 s (3×3×3 k-mesh, spin-polarised) on 4 vCPUs (Intel Xeon), summing to 1.9 min.", "r²SCAN+rVV10 single point, 9 runs: from 8 s (16 atoms, 108 k-points, spin-polarised, light settings) to 23 s (16 atoms, 8×8×8 k-mesh) on 16 vCPUs (AMD EPYC), summing to 1.9 min.", "r²SCAN+rVV10 relaxation (16 atoms, 108 k-points, 5 steps): 15 s on 16 vCPUs (AMD EPYC).", "r²SCAN+rVV10 single point with band energies (16 atoms, 5×5×5 k-mesh, bands at 65 k-points): 14 s on 16 vCPUs (AMD EPYC).", "Together these used 47 vCPU-minutes."]}}